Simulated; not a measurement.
{"formula": "AgAuTe4", "space_group": "P2/c", "property": "the optical frequencies, with the atoms that move in each", "method": {"name": "lattice dynamics at Γ, starting from the crystal as relaxed in PBEsol", "program": "our DFT code", "run_in": "PBEsol", "as_run": ["Our DFT code calculated the vibrations at Γ by perturbation theory in PBEsol, for the relaxed crystal."], "in_general": "The harmonic frequencies at the zone centre of the primitive cell are calculated in the ground state's own method and magnetic order, for a metal or an insulator. They leave out the longitudinal shift, anharmonicity and the rest of the zone, so they can't show that a crystal is stable. Against 15 or more crystals' measurements, r²SCAN's and HSE06's highest frequency was typically 2 or 3% off, more if soft. Our DFT code gives the force constants, or VASP the forces on displaced atoms, from which our own scripts take them. The scripts impose the crystal's symmetry and the acoustic sum rule, and find the modes."}, "notes": ["Our DFT code calculated the vibrations at Γ by perturbation theory in PBEsol, for the relaxed crystal."], "values": {"lowest_optical_vibration_at_Γ_in_cm⁻¹": 47, "highest_vibration_at_Γ_without_the_longitudinal_shift_in_cm⁻¹": 168}, "structure": {"cell": {"a": 8.845, "b": 4.356, "c": 10.118, "beta": 124.33}, "sites": [["Ag", "2e", 0, 0.0094, 0.25], ["Au", "2b", 0.5, 0.5, 0], ["Te", "4g", 0.1961, 0.478, 0.2022], ["Te", "4g", 0.3116, 0.0744, 0.0493]], "relaxed_in": "PBEsol", "starting_structure": "a measured one from the Crystallography Open Database"}, "notes_on_the_results": {"notes": ["Optical vibrations at Γ in cm⁻¹, each with the element that has the largest share of its kinetic energy: 47 (48% Au), 49 (87% Te), 50 (50% Te), 50 (54% Te), 57 (66% Au), 57 (58% Te), 59 (58% Te), 59 (64% Te), 63 (87% Te), 63 (37% Ag), 65 (37% Te), 72 (55% Te), 73 (66% Te), 90 (100% Te), 95 (69% Te), 97 (50% Te), 99 (80% Te), 105 (67% Te), 105 (94% Te), 106 (84% Te), 120 (99% Te), 122 (98% Te), 122 (100% Te), 127 (99% Te), 128 (88% Te), 131 (100% Te), 145 (100% Te), 153 (47% Te), 154 (53% Te), 162 (63% Ag), 166 (47% Ag), 168 (53% Au), 168 (54% Au).", "Each element's frequency in cm⁻¹, if one of its atoms moved in every primitive cell, all in step, with the other atoms held, as a root mean square over sites and directions: Ag 99, Au 105 and Te 105. The root mean square of all the frequencies at Γ, with the three acoustic ones as zero, is 104 cm⁻¹."]}, "run_times": {"this_calculation": ["Our DFT code, PBEsol DFPT Γ-point phonons with their ground state (12 atoms, 300 k-points): 38 min on 16 vCPUs (Intel Xeon)."]}}